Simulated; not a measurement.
{"formula": "NiAuSe4", "space_group": "P2/m", "property": "relaxed structure and formation energy", "method": {"name": "r²SCAN", "program": "dft", "known_error": "On magnetic metals in our tests, it missed measured formation enthalpies by 0.08 eV per atom and volumes by 2% on average. Its competing phases and elements may have used any of our builds. Put on one zero, their energies agreed within 0.13 meV per atom in nine of ten, but about one magnetic run in fifty ended in another state."}, "notes": ["A learned potential took the relaxation's first steps, and DFT finished it. No distortion of lower symmetry was looked for, except any that an order of spins or orbitals brings, so the crystal may be unstable against one.", "The values with spin–orbit coupling rest on a further run, with no atom moved and the spins started along c. All the others leave it out.", "The hull is built from a list of measured and predicted phases of these elements, in the same method. Most of those were relaxed by a learned potential and then loosely by DFT, which in a few left the potential's cell as it was.", "In our tests the cohesive energies of 22 transition metals missed by 0.4 eV per atom on average, and a compound carries its elements' errors in proportion.", "The states at the Fermi level are averaged over about 0.1 eV.", "A label such as Se1 counts that element's sites, in the structure's order.", "The formation energy is relative to ferromagnetic fcc Ni, fcc Au and trigonal Se.", "Our list of phases has no other structure of this formula, so none was compared.", "Without a U, r²SCAN can turn an insulating sulfide or selenide with moments into a metal, as r²SCAN did GaV₄S₈ in our tests, though most such metals had no gap in HSE06 either.", "r²SCAN can give a metal moments that are too large, or that the real one lacks, and can choose the wrong order."], "structure": {"cell": {"a": 4.894, "b": 3.691, "c": 7.164, "beta": 88.73}, "sites": [["Ni", "1a", 0, 0, 0], ["Au", "1f", 0, 0.5, 0.5], ["Se", "2m", 0.208, 0, 0.6848], ["Se", "2n", 0.3025, 0.5, 0.0987]], "relaxed_in": "r²SCAN", "before_relaxation": {"source": "a calculated one from the Alexandria database", "space_group": "P2/m", "cell": {"a": 4.879, "b": 3.749, "c": 7.169, "beta": 90.6}, "sites": [["Ni", "1a", 0, 0, 0], ["Au", "1f", 0, 0.5, 0.5], ["Se", "2m", 0.2046, 0, 0.6962], ["Se", "2n", 0.3022, 0.5, 0.0997]]}}, "values": {"formation_energy_eV_per_atom": -0.196, "energy_above_hull_meV_per_atom": 11, "cohesive_energy_eV_per_atom": 3.23, "band_gap_eV": 0.0, "states_at_fermi_level_per_eV_per_atom": 0.23, "unenhanced_sommerfeld_coefficient_mJ_per_K2_per_mol_of_atoms": 0.55, "density_g_per_cm3": 7.34, "volume_Å3_per_atom": 21.56, "magnetic_order": "ferromagnetic", "kind_of_order_is_decided_in_this_method": true, "net_moment_μB_per_formula_unit": 1.0, "formation_energy_with_spin_orbit_eV_per_atom": -0.2, "band_gap_with_spin_orbit_eV": 0.0, "states_at_fermi_level_with_spin_orbit_per_eV_per_atom": 0.24, "dimensions_of_bonding": 3, "is_polar": false, "nearest_neighbours_Å": {"Se–Se": 2.37, "Ni–Se": 2.46, "Au–Se": 2.5}, "neighbours": {"Ni": "6 Se (2 at 2.46 and 4 at 2.48 Å) [NiSe₆ octahedron, angles 84 to 96°]", "Au": "6 Se (4 at 2.50 and 2 at 3.20 Å) [AuSe₄ square, angles 85 to 95°]", "Se1": "1 Ni at 2.46 Å and 2 Au at 2.50 Å", "Se2": "1 Se at 2.37 Å, 2 Ni at 2.48 Å and 1 Au at 3.20 Å"}, "shortest_distances_of_other_pairs_Å": {"Ni–Ni": 3.69, "Au–Au": 3.69}, "lowest_mixture_of_other_formulas": [{"formula": "NiSe2", "space_group": "Pa-3", "share_of_atoms": 0.5, "formation_energy_eV_per_atom": -0.325, "structure_is_from": "the Materials Project"}, {"formula": "AuSe", "space_group": "C2/m", "share_of_atoms": 0.333, "formation_energy_eV_per_atom": -0.132, "structure_is_from": "the Materials Project"}, {"formula": "Se", "share_of_atoms": 0.167}], "energy_above_that_mixture_meV_per_atom": 11}, "notes_on_the_results": {"notes": ["Through its 6 Se, Ni shares edges with 2 Ni and 4 Au. Through its 6 Se, Au shares edges with 4 Ni and 2 Au.", "Its electrons could fill whole bands, but these overlap the next by at least 1.45 eV."]}, "run_times": {"relaxation_and_ground_state": ["The learned potential PET-OMat, first guess at the structure, which DFT may not use (6 atoms): 11 s on 4 vCPUs (Intel Xeon).", "r²SCAN single point, 9 runs (6 atoms): from 12 s (72 k-points, spin-polarised) to 23 s (384 k-points, spin-polarised, light settings) on 4 vCPUs (AMD EPYC), summing to 2.9 min.", "r²SCAN single point, 14 runs (spin-polarised): from 9 s (12 atoms, 168 k-points, light settings) to 1.7 min (24 atoms, 192 k-points) on 16 vCPUs (AMD EPYC), summing to 6.3 min.", "r²SCAN relaxation, 3 runs (spin-polarised, 7 steps): from 16 s (6 atoms, 288 k-points) to 99 s (24 atoms, 72 k-points) on 16 vCPUs (AMD EPYC), summing to 2.5 min.", "r²SCAN single point with band energies (6 atoms, 768 k-points, bands at 458 k-points, spin-polarised): 23 s on 16 vCPUs (AMD EPYC).", "r²SCAN single point with density of states (6 atoms, 128 k-points, 1,024-point k-mesh for the density of states, spin-polarised): 12 s on 16 vCPUs (AMD EPYC).", "r²SCAN+SOC single point with density of states (6 atoms, 128 k-points, 1,024-point k-mesh for the density of states): 41 s on 16 vCPUs (AMD EPYC).", "Together these used 2.9 vCPU-hours."]}}